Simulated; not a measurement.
{"material": "amorphous Ta₈₈La₁₂ oxide", "nominal_atomic_percent": {"La": 3.55, "O": 70.41, "Ta": 26.04}, "how_its_cells_were_made": "The learned potential PET-MAD-S 1.6 cooled 6 melts of about 101 atoms (starting temperature 4000 to 4500 K) at 89 to 98 K/ps, with its pressure corrected to DFT's, to 45% of their starting temperature, and then to 300 K in a few ps. VASP, in r²SCAN+rVV10 without spin, then relaxed each glass's atoms and volume at 0 K. Springs kept the hot anions from pairing. So fast a quench leaves more disorder than a real glass has, and the composition may really crystallise or unmix.", "cell": "Number 2 of 6. One cell's values scatter about the glass's.", "atoms_in_the_cell": {"La": 3, "O": 72, "Ta": 27}, "structure": {"method": "A learned potential's quench, last relaxed in r²SCAN+rVV10 by our DFT code.", "cubic_cell_side_angstrom": 11.439, "positions_angstrom": {"La": [[10.57, 5.96, 3.64], [8.97, 5.76, 0.0], [4.86, 10.54, 1.35]], "O": [[6.07, 8.6, 2.81], [9.68, 11.15, 3.59], [3.3, 1.57, 4.16], [7.19, 4.15, 4.86], [8.09, 3.53, 10.75], [5.19, 7.59, 5.63], [2.66, 6.74, 7.0], [1.59, 2.99, 2.66], [8.91, 5.36, 8.96], [6.38, 3.51, 2.11], [10.72, 6.08, 1.36], [8.04, 6.6, 4.1], [6.36, 8.31, 8.41], [4.59, 11.04, 5.33], [3.81, 6.36, 9.24], [2.84, 9.19, 8.81], [10.74, 7.93, 11.15], [8.9, 4.63, 2.53], [6.66, 11.0, 7.64], [4.91, 3.73, 8.26], [2.61, 0.93, 9.31], [6.46, 5.75, 9.76], [0.47, 8.17, 8.19], [2.57, 10.89, 6.7], [1.09, 2.44, 11.24], [10.33, 9.7, 6.0], [10.39, 8.43, 3.18], [0.4, 0.33, 1.83], [9.15, 0.38, 6.73], [7.57, 3.26, 7.84], [4.74, 4.98, 6.08], [5.79, 8.51, 0.14], [2.78, 7.86, 4.56], [8.38, 7.83, 10.12], [10.31, 3.13, 7.47], [3.09, 3.79, 9.93], [8.55, 1.77, 1.32], [11.31, 6.84, 5.63], [9.7, 10.15, 1.0], [5.56, 6.19, 3.38], [0.2, 0.7, 7.66], [1.41, 5.28, 0.26], [7.31, 0.42, 5.0], [4.53, 5.81, 0.4], [1.31, 3.06, 8.47], [9.04, 7.5, 7.41], [3.72, 8.21, 1.79], [5.0, 10.58, 9.63], [1.13, 1.24, 5.22], [2.78, 4.89, 4.48], [4.5, 1.04, 7.74], [0.98, 9.11, 1.53], [6.43, 0.84, 0.29], [8.79, 9.97, 8.72], [7.0, 10.91, 2.42], [2.65, 2.78, 6.55], [9.25, 1.46, 9.41], [10.88, 10.49, 9.83], [7.78, 10.34, 10.9], [1.4, 6.92, 2.59], [3.24, 0.79, 1.04], [3.35, 10.38, 3.24], [10.62, 3.99, 10.17], [7.12, 6.22, 1.38], [5.43, 3.32, 10.96], [1.95, 7.65, 10.78], [6.99, 5.83, 7.0], [1.08, 10.12, 4.01], [5.59, 2.38, 5.87], [0.45, 3.63, 5.27], [1.11, 5.72, 9.09], [7.68, 9.18, 5.16]], "Ta": [[2.17, 7.32, 8.92], [7.19, 4.95, 3.14], [6.59, 7.79, 4.39], [3.39, 10.94, 8.48], [1.06, 4.18, 10.24], [1.63, 1.6, 1.33], [4.76, 5.0, 10.14], [2.59, 11.36, 4.84], [5.46, 7.21, 1.36], [3.36, 2.61, 8.33], [9.61, 9.31, 10.59], [0.8, 7.08, 0.78], [10.0, 0.12, 8.42], [9.09, 3.44, 8.95], [6.29, 4.05, 6.55], [6.87, 2.68, 0.5], [0.52, 2.41, 6.85], [11.03, 10.04, 2.66], [2.14, 3.13, 4.47], [6.74, 9.93, 9.19], [3.63, 6.4, 5.52], [8.81, 10.71, 5.2], [8.11, 11.43, 1.13], [10.7, 8.05, 6.81], [5.84, 0.58, 6.19], [2.35, 8.68, 2.97], [7.6, 6.76, 8.48]]}}, "density": {"method": "The volume that VASP's r²SCAN+rVV10 gave after the learned potential's quench.", "known_error": "It was 4% from the measured density (root mean square) in 45 oxide glasses and dense films.", "g_per_cm3": 7.16}, "thermal_conductivity": {"method": "Calculated by the harmonic theory of Allen and Feldman, in r²SCAN+rVV10 without spin, by our plane-wave PAW DFT code. That relaxed the cell's atoms again at its volume, to 0.003 eV/Å, and found its force constants by perturbation theory, at 500 eV and Γ. They were interpolated to 4×4×4 wavevectors, with the long-ranged forces of the Born charges. A mode's diffusivity sums its couplings to the others by the heat flux, and we gave that sum's delta function a Gaussian's standard deviation of 1 meV, which is four spacings of the lower half of the modes. The modes have Bose–Einstein statistics, and the structure is frozen at every temperature. Anharmonicity, the long free paths of sound waves, any electrons' heat and a film's interfaces are left out.", "known_error": "It usually reads low, and it failed its check on films. For about 55 bulk oxide glasses at room temperature, it gave a median 0.8 of the measured value, and 0.65 to 1.1 for eight in ten. About a quarter of those were measured as diffusivities, which we multiplied by our own heat capacities. For 19 oxide and nitride films the median was 0.8 too, but that range was 0.5 to 1.6, and it predicted the changes between one laboratory's films no better than assuming none. In–Zn and In–Ga–Zn oxides read 0.45 to 0.75, and no oxide of Hf or Zr could be checked. Other temperatures are nearly unchecked, and the cold values can be much lower still, as Si₃N₄'s was at 100 K.", "cautions": ["Some of these results are doubtful; see the notes after them."], "at_300_k_w_per_m_k": 0.615, "along_x_y_and_z_at_300_k_w_per_m_k": [0.643, 0.631, 0.573], "by_temperature_w_per_m_k": {"100 K": 0.337, "150 K": 0.445, "200 K": 0.521, "250 K": 0.575, "300 K": 0.615, "400 K": 0.667, "500 K": 0.697, "600 K": 0.716}, "notes_on_the_results": {"cautions": ["In this cell, some interpolated modes away from Γ are imaginary, and are left out."]}}, "dielectric_response": {"method": "Perturbation theory in r²SCAN+rVV10 by our DFT code, on a shifted 2×2×2 mesh, with the ions' part from the harmonic modes at Γ. One soft mode can dominate that part in a cell.", "known_error": "These weren't themselves checked against measurements. In 356 oxide cells both constants were a median 2% above those of a method in VASP, whose static constant erred by about 25% against measured oxides. That one was 1.6 to 1.8 times too high for five of nine films with much La or Zr, and only 0.4 to 0.6 of the four highest measured constants, those of Nb₂O₅, SrTa₂O₆, LaLuO₃ and a bismuth borate.", "electronic_dielectric_constant": 4.1, "static_dielectric_constant": 18.0, "mean_born_charges_e": {"La": 4.39, "O": -2.46, "Ta": 6.06}}, "run_times": ["r²SCAN+rVV10 relaxation, perturbation theory with a field and Allen–Feldman sums in our DFT code (102 atoms): 607 s on 16 vCPUs (AMD EPYC)."]}